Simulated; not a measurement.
{"formula": "Y5CoIn2", "space_group": "Pbam", "property": "Bader charges", "method": {"name": "r²SCAN, with Bader's analysis of the density", "program": "our DFT code", "known_error": "In our tests on over 100 crystals, our DFT code's and VASP's mean charges of an element differed by 0.01 e in the median, and by about 0.3 e at most, in perchlorates, where our DFT code's match a calculation with all the electrons."}, "notes": ["Sites are numbered by element in the order of the structure's list, and are given only where an element's atoms differ by 0.05 e or more.", "A Bader charge is not an oxidation state: in a salt it's usually smaller, and in an alloy it also counts how the atoms share the space.", "Our own script averages the atoms' charges, and gives any maximum of the density on a bond between two like atoms of a non-metal or metalloid to those atoms.", "Electrons between the atoms, as in an electride, count as an atom's unless the density has a maximum there.", "The remaining notes are on the crystal's structure and ground state.", "r²SCAN puts the magnetic metals Cr, Fe and Co too low in energy beside many of their compounds, so one that has been made can seem unstable, most of all where that element is among its competing phases.", "r²SCAN can give a metal moments that are too large, or that the real one lacks, and can choose the wrong order."], "caution": "The crystal's structure or ground state is in some doubt; see the notes after the results.", "structure": {"cell": {"a": 6.806, "b": 12.66, "c": 4.945}, "sites": [["Y", "2a", 0, 0, 0], ["Y", "4g", 0.1132, 0.2851, 0], ["Y", "4h", 0.1734, 0.5899, 0.5], ["Co", "2c", 0, 0.5, 0], ["In", "4h", 0.1264, 0.8465, 0.5]], "relaxed_in": "r²SCAN", "starting_structure": "a guess, made by putting other elements into a known structure and scaling its cell"}, "values": {"mean_charges_e": {"Y": 1.32, "Co": -2.34, "In": -2.12}, "charges_of_unlike_sites_e": {"Y1": 1.37, "Y2": 1.3, "Y3": 1.31}, "mean_basin_volumes_Å3": {"Y": 19.6, "Co": 34.4, "In": 40.3}}, "ground_state": {"method": "r²SCAN", "program": "our DFT code", "energy_above_hull_meV_per_atom": 53, "magnetic_order": "antiferromagnetic"}, "notes_on_the_results": {"notes": ["The remaining notes are on the crystal's structure and ground state.", "The crystal's relaxation moved far from the starting structure."]}, "run_times": {"this_property": ["Our DFT code, r²SCAN single point with Bader charges (16 atoms, 210 k-points, spin-polarised): 3.1 min on 16 vCPUs (Intel Xeon)."]}}